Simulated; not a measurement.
{"formula": "MoPd2Ge3", "space_group": "Pmc2_1", "property": "electric field gradients and quadrupole couplings", "method": {"name": "r²SCAN", "program": "our DFT code", "known_error": "In our tests on 74 crystals, 83 quadrupole couplings of various elements lay typically 10% from the measured ones, and within 25% four times in five, though small ones can be far off."}, "notes": ["The gradients are for atoms at rest. Vzz is the tensor's principal value of largest size. A coupling is the size of eQVzz/h, for the isotope's tabulated quadrupole moment Q (Stone, IAEA, INDC(NDS)-0833, 2021). A site's number counts its element's sites in the structure's order."], "caution": "Some of these results are doubtful; see the notes after them.", "values": {"sites": {"Mo": {"Vzz_1e21_V_per_m2": -2.91, "asymmetry": 0.31, "isotope": "95Mo", "quadrupole_coupling_size_MHz": 1.55, "highest_NQR_line_MHz": 0.455}, "Pd1": {"Vzz_1e21_V_per_m2": 4.33, "asymmetry": 0.34, "isotope": "105Pd", "quadrupole_coupling_size_MHz": 69.1, "highest_NQR_line_MHz": 20.3}, "Pd2": {"Vzz_1e21_V_per_m2": -2.37, "asymmetry": 0.16, "isotope": "105Pd", "quadrupole_coupling_size_MHz": 37.8, "highest_NQR_line_MHz": 11.3}, "Ge1": {"Vzz_1e21_V_per_m2": -6.64, "asymmetry": 0.86, "Vzz_axis": "at 35° to its shortest bond (to Pd)", "isotope": "73Ge", "quadrupole_coupling_size_MHz": 31.5, "highest_NQR_line_MHz": 4.92}, "Ge2": {"Vzz_1e21_V_per_m2": 12.5, "asymmetry": 0.77, "Vzz_axis": "at 45° to its shortest bond (to Pd)", "isotope": "73Ge", "quadrupole_coupling_size_MHz": 59.1, "highest_NQR_line_MHz": 9.37}, "Ge3": {"Vzz_1e21_V_per_m2": 8.64, "asymmetry": 0.73, "Vzz_axis": "at 87° to its shortest bond (to Pd)", "isotope": "73Ge", "quadrupole_coupling_size_MHz": 41.0, "highest_NQR_line_MHz": 6.53}}}, "structure": {"cell": {"a": 3.546, "b": 9.432, "c": 5.666}, "sites": [["Mo", "2a", 0, 0.1059, 0], ["Pd", "2a", 0, 0.21, 0.4971], ["Pd", "2b", 0.5, 0.462, 0.5119], ["Ge", "2a", 0, 0.3772, 0.8322], ["Ge", "2b", 0.5, 0.0591, 0.682], ["Ge", "2b", 0.5, 0.279, 0.1877]], "relaxed_in": "r²SCAN", "starting_structure": "a calculated one from the Alexandria database"}, "ground_state": {"method": "r²SCAN", "program": "our DFT code", "energy_above_hull_meV_per_atom": 10, "magnetic_order": "none"}, "notes_on_the_results": {"notes": ["By Löwdin's projections, Ge1's p orbital along the axis of Vzz holds 0.98 electrons, and the two across it 0.88 each on average; Ge2's p orbital along the axis of Vzz holds 0.80 electrons, and the two across it 0.95 each on average; Ge3's p orbital along the axis of Vzz holds 0.84 electrons, and the two across it 0.95 each on average. These counts move charge from anions to cations, so they compare only between sites with like neighbours, and to about 0.03 electron. In our tests an imbalance of under 0.2 electron followed the gradient poorly.", "The gradient at Pd1 and Pd2 is what is left of large parts that cancel. In our repeats of gradients over 0.3 × 10²¹ V/m² that passed our other checks, our DFT code's and VASP's sizes differed by over a quarter at 3 of 36 sites of Pd and 12 of 55 of Pt.", "At Mo, Pd1 and Pd2, a coarser mesh of k-points may change the gradient by up to a quarter, or by 0.04 × 10²¹ V/m² where it is small.", "Where the asymmetry is near 1, Vzz's sign and axis say little."]}, "run_times": {"this_property": ["Our DFT code, r²SCAN single point with electric field gradients (12 atoms, 960 k-points): 31 s on 16 vCPUs (AMD EPYC).", "Our DFT code, r²SCAN single point with electric field gradients (12 atoms, 462 k-points): 62 s on 4 vCPUs (AMD EPYC).", "Our DFT code, r²SCAN single point (12 atoms, 462 k-points): 76 s on 4 vCPUs (AMD EPYC).", "Together these used 17 vCPU-minutes."]}}